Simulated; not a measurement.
{"formula": "Tl2SrO2", "space_group": "R-3m", "property": "refractive index and optical absorption", "method": {"name": "r²SCAN+rVV10 by independent particles, moved to HSE06's gap, without excitons, local fields, phonons or spin–orbit coupling", "program": "dft", "known_error": "In our tests on 54 crystals with direct gaps over 1.2 eV, it missed the refractive index measured below the gap by 3% on average, while Abbe numbers were about a quarter too high, and absorption near the edge was often only half the measured."}, "notes": ["Local fields would lower the index and the absorption most for light polarised perpendicular to its layers. In our tests on four layered semiconductors, that index less the one within the layers was 0.2 to 0.6 too high, so a large birefringence may be half the real one, and a small one many times too small or of the wrong sign. If p, d or f levels of Tl form a band edge, spin–orbit coupling mixes them, which can shrink the spread between polarisations.", "The onsets share the error of HSE06's gap. In our tests on 150 semiconductors to which it gave 1 to 4 eV, HSE06 missed the measured gap by 0.3 eV on average, and was up to about 1 eV too narrow in ionic ones.", "The remaining notes are on the crystal's structure and ground state.", "The gap in r²SCAN+rVV10 is typically 20 to 30% too narrow, by our tests."], "caution": "Some of these results are doubtful; see the notes after them.", "values": {"refractive_index_at_long_wavelengths": 2.52, "electronic_permittivity": 6.34, "refractive_index_at_589_nm": 2.76, "birefringence_at_long_wavelengths": 0.006, "birefringence_at_589_nm": 0.001, "abbe_number": null, "onset_of_direct_absorption_at_1_per_μm_eV": 2.69, "onset_above_band_gap_eV": 0.27, "onset_of_direct_absorption_at_10_per_μm_eV": 3.2, "direct_absorption_at_589_nm_per_μm": 0, "efficiency_of_an_ideal_solar_cell_0.5_μm_thick_by_direct_absorption_percent": 8.1}, "structure": {"cell": {"a": 3.597, "c": 27.438}, "sites": [["Tl", "6c", 0, 0, 0.2261], ["Sr", "3a", 0, 0, 0], ["O", "6c", 0, 0, 0.3851]], "relaxed_in": "r²SCAN+rVV10", "starting_structure": "a calculated one from the Alexandria database"}, "ground_state": {"method": "r²SCAN+rVV10", "program": "dft", "energy_above_hull_meV_per_atom": 0, "magnetic_order": "none"}, "notes_on_the_results": {"notes": ["Every transition is moved up by 0.57 eV, which makes the least direct gap 2.62 eV, as in HSE06. The band gap in HSE06 is 2.42 eV, and without phonons nothing is absorbed between the two.", "The transition across r²SCAN+rVV10's least direct gap, at Γ, is allowed: its Kane energy 2|p|²/m is 2.94 eV, as a mean over polarisations (0.00 across c and 8.8 along c).", "Some polarisation reaches 1 per μm at 2.63 eV, and at 2.80 eV all of them do, a spread of 0.18 eV. By axis, it is first reached at 2.80 eV across c and 2.63 eV along c.", "Up to 10 eV, the mean ε₂, smoothed by 0.1 eV, has peaks of 14 at 4.0 eV and 4.5 at 8.0 eV.", "The mean index rises by 0.2592 from 656 to 486 nm, for an Abbe number of 6.8, which doesn't count, since the crystal absorbs at or near those wavelengths.", "Sunlight (AM1.5G) offers 7.3 mA/cm² above the band gap of 2.42 eV, of which a film 500 nm thick on a mirror, with no reflection at its front, absorbs 4.2 by direct transitions. With only the radiative loss of a perfect absorber with that gap, a film's efficiency would be 8.1%.", "Spin–orbit coupling, which is left out, narrows the least direct gap by 0.07 eV, and may move the onsets by as much."]}, "run_times": {"this_property": ["HSE06 single point with band energies (5 atoms, 100 k-points, bands at 5 k-points): 13 s on 16 vCPUs (AMD EPYC).", "r²SCAN+rVV10 single point with independent-particle optics (5 atoms, 169 k-points, 50 bands, k·p interpolation between the k-points): 11 s on 4 vCPUs (AMD EPYC).", "r²SCAN+rVV10 single point with independent-particle optics (5 atoms, 169 k-points, 1 k-point for the optics, 14 empty bands): 6 s on 4 vCPUs (AMD EPYC).", "Together these used 4.6 vCPU-minutes."]}}